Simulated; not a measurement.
{"formula": "C", "space_group": "Fd-3m", "property": "Seebeck coefficient against doping and temperature", "of": {"carriers": "electrons"}, "method": {"name": "Boltzmann equation at a constant relaxation time, on r²SCAN's bands with spin–orbit coupling", "program": "The DFT code and BoltzTraP2 26.3.1", "known_error": "In our only tests with gaps over 1 eV in r²SCAN, on three oxides and TiCoSb, whose gaps reach 2.2 eV, it fell short of all 14 measured coefficients, typically by a third."}, "notes": ["BoltzTraP2 interpolated the bands from 342 k-points that symmetry leaves distinct, and misses further points near the edges by about 1 meV.", "Each mass is that of one parabolic band with as many electrons and the same conductivity or Seebeck coefficient.", "While one sign of carrier conducts, the coefficient depends on how the relaxation time changes with energy, and not on its length. The second set of values has scattering in proportion to the density of states, which in doped crystals missed measurements by more, nearly always falling short, and sometimes had the wrong sign.", "The highest power factor is sought among the dopings of 10¹⁷ to 10²¹ per cm³ that give the coefficient the carriers' own sign, and leave the Fermi level within 0.5 eV of the gap.", "Doping only moves the Fermi level in the static crystal's bands, which is crude at 10²¹ per cm³. Phonon drag and polarons are left out, and whether the crystal can be so doped or so heated isn't calculated.", "The remaining notes are on the crystal's structure and ground state.", "A real form can lie above another if it is made at high pressure or temperature. DFT can also misrank two forms, as r²SCAN puts rutile above anatase, and hcp Co above bcc.", "The gap in r²SCAN is typically 20 to 30% too narrow, by our tests."], "caution": "The crystal's structure or ground state is in some doubt; see the notes after the results.", "structure": {"origin_choice": 2, "cell": {"a": 3.56}, "sites": [["C", "8a", 0.125, 0.125, 0.125]], "relaxed_in": "r²SCAN", "starting_structure": "a measured one from the Crystallography Open Database"}, "values": {"net_doping_per_cm3": [1e+18, 1e+19, 1e+20, 1e+21], "seebeck_coefficient_microvolt_per_K": {"300 K": [-556, -359, -173, -49], "600 K": [-646, -448, -254, -93], "900 K": [-699, -501, -305, -129]}, "seebeck_coefficient_with_scattering_by_density_of_states_microvolt_per_K": {"300 K": [-507, -311, -134, -30], "600 K": [-598, -401, -210, -62], "900 K": [-651, -453, -258, -91]}, "conductivity_over_relaxation_time_1e18_per_ohm_m_s": {"300 K": [0.073, 0.73, 7.3, 69], "600 K": [0.072, 0.72, 7.1, 69], "900 K": [0.07, 0.7, 7.0, 68]}, "fermi_level_above_the_conduction_band_bottom_eV": {"300 K": [-0.1, -0.04, 0.03, 0.22], "600 K": [-0.26, -0.14, -0.01, 0.21], "900 K": [-0.44, -0.26, -0.07, 0.19]}, "conductivity_mass_in_electron_masses": {"300 K": [0.39, 0.39, 0.39, 0.41], "600 K": [0.39, 0.39, 0.4, 0.41], "900 K": [0.4, 0.4, 0.4, 0.42]}, "seebeck_mass_in_electron_masses": {"300 K": [1.6, 1.6, 1.6, 1.6], "600 K": [1.6, 1.6, 1.6, 1.6], "900 K": [1.6, 1.6, 1.6, 1.7]}, "highest_power_factor_over_relaxation_time_1e10_W_per_m_K2_s": {"300 K": 23, "600 K": 63, "900 K": 110}, "doping_at_that_power_factor_per_cm3": {"300 K": 2e+20, "600 K": 5e+20, "900 K": 9e+20}, "seebeck_coefficient_at_that_power_factor_microvolt_per_K": {"300 K": -130, "600 K": -134, "900 K": -134}, "gap_of_these_bands_eV": 4.36}, "ground_state": {"method": "r²SCAN", "program": "dft", "energy_above_hull_meV_per_atom": 113, "magnetic_order": "none"}, "notes_on_the_results": {"notes": ["The bands have a gap of 4.36 eV, against a gap of 4.36 eV without spin–orbit coupling.", "Within 0.3 eV of their bottom, the conduction bands have minima at a point near k = (0.72, 0, 0) (6 valleys). Here k is in the reciprocal axes of the conventional cell. Valleys with a barrier of under 15 meV between them count as one.", "The remaining notes are on the crystal's structure and ground state.", "Another structure of this formula, a measured one (COD 1200018) in space group R-3m, whose strongest bonds, judged by their lengths, form layers, lies 113 meV per atom below the crystal."]}, "run_times": {"this_property": ["r²SCAN+SOC single point with band energies, 4 runs (2 atoms, 9×9×9 k-mesh): from 2 s (bands at 120 k-points) to 3 s (bands at 123 k-points) on 4 vCPUs, summing to 9 s.", "BoltzTraP2, band interpolation and Boltzmann transport (2 atoms, 5 bands, 342 irreducible k-points): 99 s on 4 vCPUs (AMD EPYC).", "BoltzTraP2, band interpolation and search for valleys (2 atoms, 5 bands, 342 irreducible k-points): 90 s on 4 vCPUs (AMD EPYC).", "Together these used 13 vCPU-minutes."]}}